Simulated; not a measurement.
{"fragment": "Co(NO)", "formula": "CoNO", "face": "CoAl(110)", "about": "Part of a network of reactions for the thermal atomic layer deposition of CoAl on itself. The slab was cut from the crystal at rev-vdW-DF2's lattice (a = 2.839 Å), and is 6.2 Å thick, with its lowest 50% of atoms held and Al and Co outermost. It's the face that NiAl and RhAl have lowest in rev-vdW-DF2, and its surface energy is 5% above that of CoAl's own lowest, (210), at the middle of the film's range of chemical potentials. In rev-vdW-DF2's tests of this slab with Cl, CO and an adatom, a finer k-mesh than the energies' moved an energy of adsorption by up to 0.02 eV (0.8%), a wider cell (where the site was the same) by 0.006 eV (0.3%), and more held layers by 0.04 eV (1.9%), where the percentages are of those energies' mean size. The clean slab has no moment in rev-vdW-DF2, but r²SCAN+rVV10 has a magnetic state that is 41 meV an atom lower, which isn't used.", "method": "Plane-wave PAW DFT. rev-vdW-DF2 made the structures and vibrations, from starts that learned potentials proposed, and r²SCAN+rVV10, optB88-vdW and RPBE are single points on those structures. optB88-vdW is close kin to rev-vdW-DF2, so their agreement shows little, and RPBE has no dispersion, so it binds large fragments too weakly. A star marks what is adsorbed. Each fragment is alone in its cell on a clean face, where a film that grows is crowded and rough. Energies are electronic, with no zero-point energy unless they say so. The slab is Al32Co32, with its lowest 32 atoms held, in a cell of 0.91 nm² by 22.5 Å, with a dipole correction. Its k-mesh is 2×2 shifted for structures and 3×3 shifted for energies, which are extrapolated from a Gaussian smearing of 0.2 eV. Each energy had a search for lower electronic states. rev-vdW-DF2's also tested for a magnet, and the other methods have spin only where it found one. Free molecules and solids were relaxed in rev-vdW-DF2 too, in cells and meshes of their own, and each method has one cutoff for them and the slab. Atoms count as bonded within 1.22 times the sum of their covalent radii plus 0.1 Å, and hollows of different stacking aren't told apart. Wavenumbers are with the slab held still, so by the reduced mass the stretch of a bond to one of its atoms is too low, by up to about half where that atom is much the lighter.", "search": "The learned potential PET-MAD relaxed 112 starts, which were made by docking it at random sites. It then tried 64 changes to the lowest. Another learned potential relaxed 144 more starts. DFT relaxed 5 of the proposed structures.", "known_errors": ["Against 9 binding energies of H, O and small molecules on Ru, Rh and Ir, derived from measurements, the mean absolute error was 0.33 eV (29% of the mean size) in rev-vdW-DF2, 0.49 (43%) in r²SCAN+rVV10, 0.33 (29%) in optB88-vdW and 0.29 (25%) in RPBE. In rev-vdW-DF2, all of them were too strong. RPBE's error is mostly that of NH₃ and two alkanes, which it binds too weakly or not at all. In rev-vdW-DF2, 7 differences between them of over 0.2 eV (0.61 on average) were 25% off, and 100% had the right sign. So rev-vdW-DF2 missed our pass mark (0.2 eV and 25%, with differences under 50% off and 85% right in sign). Trends between faces are barely tested. No measured case had a halogen, a precursor or a large ligand, or was on Mo or a compound.", "In all 26 whole reactions that were checked against tabulated enthalpies (of metal halides, carbonyls and RuO₄), all four methods put the way from the gaseous precursor to the film too far uphill, by a mean 1.6 to 1.9 eV a molecule (47% to 57% of the mean size). Their spread doesn't show this error, and how it's shared among the steps is unknown.", "A random 75 early fragments were searched again, about three times as hard and from another seed. In rev-vdW-DF2 that found a state over 0.1 eV lower (3% of a mean formation energy) in 6 of them, by at most 0.8 eV. The larger ones among them had had about 50 to 65 starts on PET-MAD, where later ones have 112."], "first_starts_that_became_something_else_on_PET-MAD": {"CoN* + O*": 9}, "formation_energy_eV": {"reaction": "Co(solid) + NH3(g) + H2O(g) → Co(NO)* + 2.5 H2(g)", "rev-vdW-DF2": 2.54, "r²SCAN+rVV10": 3.22, "optB88-vdW": 2.43, "RPBE": 2.6, "range": "0.79 eV, 29% of their mean size (0.79 eV without RPBE)", "signs": "agree"}, "in_rev-vdW-DF2": {"bonded": "Co to 2 Al and 2 Co", "bonds_to_the_slab_Å": {"Co1–Co(s)": [2.24, 2.28], "Co1–Al(s)": [2.55, 2.55]}, "own_bonds_Å": {"Co1–N2": 1.64, "N2–O3": 1.17}, "bader_charge_e": -0.42, "bader_charges_e": {"Co1": -0.11, "N2": 0.06, "O3": -0.37}, "work_function_eV": {"clean": 5.0, "with_it": 5.15}, "d_band_centre_of_the_bonded_atoms_when_clean_eV": -0.72, "moment_of_the_cell_μB": 1.37, "largest_move_of_a_slab_atom_Å": 0.06, "wavenumbers_cm-1": "22 27 120 133 162 288 380 607 1801", "poses_and_their_eV_above_it_on_the_structures_mesh": [["Co to 2 Al and 2 Co", 0.0], ["Co to 2 Al and 2 Co; N to 1 Co", 0.18], ["Co to 2 Al and 2 Co; N to 1 Al and 2 Co", 0.48]], "structure_Å": "Co1 0.00 0.00 1.55; N2 0.28 0.39 3.11; O3 0.47 0.66 4.23; Al(s) -1.64 1.23 0.03; Al(s) 1.71 -1.14 0.03; Co(s) 0.87 1.23 -0.16; Co(s) -0.82 -1.15 -0.18"}, "notes_on_the_results": {"doubts": ["It has a moment, but r²SCAN+rVV10 would make the whole slab a magnet. So that method ran without spin, and its energy includes rev-vdW-DF2's change with spin, of -0.03 eV."]}, "run_times": ["a search for a fragment's poses with the learned potential PET-MAD (67 atoms): 436 s on 16 vCPUs (AMD EPYC).", "relaxations with a learned potential, and not DFT (67 atoms): 13 s on one shared H100.", "rev-vdW-DF2 relaxation of a slab, 6 runs (64 to 67 atoms): 17 to 337 s each on 16 vCPUs (AMD EPYC).", "rev-vdW-DF2 single point on a slab, with a search for lower electronic states, 4 runs (64 to 67 atoms): 11 to 453 s each on 16 vCPUs (AMD EPYC).", "r²SCAN+rVV10 single point on a slab, with a search for lower electronic states, 2 runs (64 to 67 atoms): 62 to 132 s each on 16 vCPUs (AMD EPYC).", "optB88-vdW single point on a slab, with a search for lower electronic states, 2 runs (64 to 67 atoms): 23 to 370 s each on 16 vCPUs (AMD EPYC).", "RPBE single point on a slab, with a search for lower electronic states, 2 runs (64 to 67 atoms): 15 to 724 s each on 16 vCPUs (AMD EPYC).", "rev-vdW-DF2 force constants of an adsorbate by finite differences in the DFT code (67 atoms): 406 s on 16 vCPUs (AMD EPYC)."]}